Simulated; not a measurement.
{"formula": "Ba3NiSb2O9", "space_group": "P-3m1", "property": "effective masses", "method": {"name": "r²SCAN+U without spin–orbit coupling or phonons, as the bare bands' conductivity masses, averaged over each edge's carriers at 300 K", "program": "The DFT code and BoltzTraP2 26.3.1", "known_error": "We have no test on magnets, whose masses depend strongly on the functional and the U."}, "notes": ["A carrier's mass is the harmonic mean over directions.", "The distance to the next band is the least at one k-point, among the states within 0.1 eV of the edge.", "The masses are averaged over magnetic domains.", "The moments are held in their order, which a real crystal may have lost at 300 K. Another order, even of nearly the same energy, can halve or double a heavy mass.", "These masses can depend strongly on the U, and with the same U two codes differed by a quarter in one of our tests. Real carriers in such a crystal may hop as small polarons, which are left out.", "The remaining notes are on the crystal's structure and ground state.", "In our tests on oxides of divalent Mn or Ni, the gap in r²SCAN with a U was mostly too narrow, by up to 1.8 eV.", "r²SCAN+U can choose the wrong magnetic order, or give one to a crystal that really has none."], "caution": "The crystal's structure or ground state is in some doubt; see the notes after the results.", "structure": {"cell": {"a": 5.762, "c": 7.093}, "sites": [["Ba", "1a", 0, 0, 0], ["Ba", "2d", "1/3", "2/3", 0.345], ["Ni", "1b", 0, 0, 0.5], ["Sb", "2d", "1/3", "2/3", 0.8274], ["O", "3e", 0.5, 0, 0], ["O", "6i", 0.1703, 0.8297, 0.6766]], "relaxed_in": "r²SCAN+U (U = 2.4 eV on Ni)", "starting_structure": "a calculated one from the Alexandria database"}, "values": {"electron_mass_mₑ": 0.25, "electron_masses_by_direction_mₑ": {"in the ab plane": 0.23, "along c": 0.27}, "electron_density_of_states_mass_mₑ": 0.24, "effective_density_of_conduction_states_at_300_K_per_cm3": 3e+18, "distance_to_the_next_conduction_band_of_its_spin_eV": 2.04, "hole_mass_mₑ": 2.4, "hole_masses_by_direction_mₑ": {"in the ab plane": 1.8, "along c": 9.0}, "hole_density_of_states_mass_mₑ": 5.6, "effective_density_of_valence_states_at_300_K_per_cm3": 3.3e+20, "distance_to_the_next_valence_band_of_its_spin_eV": 0.01}, "ground_state": {"method": "r²SCAN+U", "program": "dft", "energy_above_hull_meV_per_atom": 0, "magnetic_order": "antiferromagnetic"}, "notes_on_the_results": {"notes": ["The magnetic cell is twice as large as the crystal's primitive cell. That folds the bands, so the next band can be the same one, brought from another wavevector.", "The remaining notes are on the crystal's structure and ground state.", "A non-collinear magnetic order, of which none was calculated, is likely to be lower."]}, "run_times": {"this_property": ["r²SCAN+U single point with band energies, 6 runs (30 atoms, 144 k-points, spin-polarised): from 38 s (bands at 40 k-points) to 3.5 min (bands at 320 k-points) on 16 vCPUs (AMD EPYC), summing to 12 min.", "BoltzTraP2, band interpolation and Boltzmann transport (30 atoms, 24 bands, 664 irreducible k-points): 27 s on 4 vCPUs (Intel Xeon).", "Together these used 3.1 vCPU-hours."]}}